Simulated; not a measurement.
{"formula": "La2Cu4AuSn3", "space_group": "P-4m2", "property": "Mössbauer parameters", "of": {"nucleus": "197Au"}, "method": {"name": "r²SCAN", "program": "dft", "known_error": "Those of linear gold(I) were 11 to 38% too small, and those of square-planar gold(III) up to 1.9 mm/s off, most of all where the measured one is near zero."}, "notes": ["Spin–orbit coupling is left out, which can move the gradients at and beside Au and Sn. In our tests it moved some heavy elements' by next to nothing, and Bi's in Bi₂Se₃ by over half.", "The line was fitted to shifts from −1.47 to +2.45 mm/s, so one outside that range may be further off."], "structure": {"cell": {"a": 4.492, "c": 10.364}, "sites": [["La", "2g", 0, 0.5, 0.2442], ["Cu", "1a", 0, 0, 0], ["Cu", "1b", 0.5, 0.5, 0], ["Cu", "2g", 0, 0.5, 0.6261], ["Au", "1c", 0.5, 0.5, 0.5], ["Sn", "1d", 0, 0, 0.5], ["Sn", "2g", 0, 0.5, 0.8707]], "relaxed_in": "r²SCAN", "starting_structure": "a calculated one from the Alexandria database"}, "values": {"sites": {"Au": {"isomer_shift_mm_per_s": null, "quadrupole_splitting_mm_per_s": 2.1, "Vzz_1e21_V_per_m2": 19.8, "asymmetry": 0, "Vzz_axis": "along c"}}}, "ground_state": {"method": "r²SCAN", "program": "dft", "energy_above_hull_meV_per_atom": 39, "magnetic_order": "none"}, "notes_on_the_results": {"notes": ["The parameters are for atoms at rest. Velocities are for the γ ray of 77.3 keV. The splitting has the sign of eQVzz, for the ground level's tabulated quadrupole moment Q of +547 mb (Stone, IAEA, INDC(NDS)-0833, 2021).", "At Au the isomer shift comes out as +3.35 mm/s.", "By Löwdin's projections in the DFT code, Au's d orbitals hold 9.70 electrons, and dxy + dx²−y² − (dxz + dyz)/2 − dz² is 0.00, with z along the axis of Vzz. These counts move charge from anions to cations, so they compare only between sites with like neighbours, and to about 0.03 electron. A positive imbalance makes Vzz more positive, but uneven p orbitals, which aren't counted, often outweigh it.", "The isomer shift is against a source in Pt, from the density at the nucleus by a straight line that is fitted to the measured shifts of 12 sites. It misses those by nearly a fifth of their range, so the shift isn't given as a value."]}, "run_times": {"this_property": ["r²SCAN single point with electric field gradients (10 atoms, 1,960 k-points): 4.4 min on 4 vCPUs (Intel Xeon).", "r²SCAN single point with electric field gradients on a coarser k-mesh as a check (10 atoms, 864 k-points): 52 s on 4 vCPUs (Intel Xeon).", "r²SCAN single point (10 atoms, 432 k-points): 59 s on 4 vCPUs (AMD EPYC).", "Together these used 25 vCPU-minutes."]}}